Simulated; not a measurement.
{"formula": "LaRhZn", "space_group": "Pnma", "property": "Bader charges", "method": {"name": "r²SCAN, with Bader's analysis of the density", "program": "our DFT code", "known_error": "In our tests on over 100 crystals, our DFT code's and VASP's mean charges of an element differed by 0.01 e in the median, and by about 0.3 e at most, in perchlorates, where our DFT code's match a calculation with all the electrons."}, "notes": ["A Bader charge is not an oxidation state: in a salt it's usually smaller, and in an alloy it also counts how the atoms share the space.", "Our own script averages the atoms' charges, and gives any maximum of the density on a bond between two like atoms of a non-metal or metalloid to those atoms.", "Electrons between the atoms, as in an electride, count as an atom's unless the density has a maximum there.", "The remaining notes are on the crystal's structure and ground state.", "A crystal with this formula and space group has been made, but this one began from another, predicted structure, and needn't have the same arrangement of atoms."], "caution": "The crystal's structure or ground state is in some doubt; see the notes after the results.", "values": {"mean_charges_e": {"La": 1.35, "Rh": -1.26, "Zn": -0.09}, "mean_basin_volumes_Å3": {"La": 21.5, "Rh": 23.5, "Zn": 16.6}}, "structure": {"cell": {"a": 7.155, "b": 4.13, "c": 8.33}, "sites": [["La", "4c", 0.0399, 0.25, 0.1873], ["Rh", "4c", 0.2591, 0.25, 0.8784], ["Zn", "4c", 0.1314, 0.25, 0.5596]], "relaxed_in": "r²SCAN", "starting_structure": "a calculated one from the Alexandria database"}, "ground_state": {"method": "r²SCAN", "program": "our DFT code", "energy_above_hull_meV_per_atom": 7, "magnetic_order": "none"}, "notes_on_the_results": {"notes": ["The remaining notes are on the crystal's structure and ground state.", "The crystal lies 7 meV per atom above another structure of this formula, one from the Materials Project in space group Pnma too but with its atoms arranged differently."]}, "run_times": {"this_property": ["Our DFT code, r²SCAN single point with Bader charges (12 atoms, 360 k-points): 17 s on 16 vCPUs (Intel Xeon)."]}}